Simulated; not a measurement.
{"formula": "Ca2MnCrO6", "space_group": "P-1", "property": "vacancy", "of": {"defect": "Ca vacancy", "site": ["Ca", "2i", 0.0062, 0.5397, 0.2511], "charge": 0}, "method": {"name": "r²SCAN+U (U = 1.7 eV on Mn and 1 eV on Cr) supercell, relaxed in a fixed cell", "program": "dft", "known_error": ""}, "notes": ["It is in a ferrimagnetic supercell of 80 atoms that repeats every 10.5 Å.", "In the compound the chemical potential of Ca is at most its element's, and wherever it is lower, the vacancy costs less by as much.", "Only the neutral defect was calculated, though in a crystal with a gap a charged one may cost less.", "An element's sites are numbered in the order in which the structure lists them.", "The remaining notes are on the crystal's structure and ground state.", "In our tests on oxides, the gap in r²SCAN with a U missed measured ones by 0.5 eV on average, and was about as often too wide as too narrow.", "r²SCAN+U can choose the wrong magnetic order, or give one to a crystal that really has none.", "With a U, an order of the d orbitals can distort a crystal far more than it really does."], "caution": "The crystal's structure or ground state is in some doubt; see the notes after the results.", "values": {"formation_energy_with_its_atom_put_in_its_element_eV": 8.7, "element_as": "fcc Ca (space group Fm-3m)", "change_of_net_moment_muB": -2.0}, "structure": {"cell": {"a": 5.269, "b": 5.326, "c": 7.411, "alpha": 90.12, "beta": 90.13, "gamma": 90.14}, "sites": [["Ca", "2i", 0.0062, 0.5397, 0.2511], ["Ca", "2i", 0.4907, 0.0389, 0.2518], ["Mn", "1a", 0, 0, 0], ["Mn", "1b", 0, 0, 0.5], ["Cr", "1e", 0.5, 0.5, 0], ["Cr", "1h", 0.5, 0.5, 0.5], ["O", "2i", 0.0734, 0.0167, 0.7504], ["O", "2i", 0.2074, 0.2866, 0.0406], ["O", "2i", 0.2115, 0.2887, 0.4654], ["O", "2i", 0.284, 0.7916, 0.464], ["O", "2i", 0.2921, 0.7889, 0.034], ["O", "2i", 0.4362, 0.5109, 0.7495]], "relaxed_in": "r²SCAN+U (U = 1.7 eV on Mn and 1 eV on Cr)", "starting_structure": "a calculated one from the Open Quantum Materials Database"}, "ground_state": {"method": "r²SCAN+U", "program": "dft", "energy_above_hull_meV_per_atom": 35, "magnetic_order": "ferrimagnetic"}, "notes_on_the_results": {"notes": ["Of the sites that DFT relaxed, the cheapest is Ca1.", "Relaxing moves the nearest atoms: 8 O by 0.07 Å outwards on average.", "The crystal's gap in r²SCAN+U is 0.52 eV, and the vacancy leaves no level deep in it, and no free electrons or holes.", "If Ca's charge in the crystal is +2, as was assumed, its vacancy leaves two holes. A U can hold them on single atoms, so relaxations were started with them on chosen atoms, and with none chosen. In the lowest, they go mainly to 1 Cr at 3.2 Å and 1 Cr at 3.3 Å from the empty site. The moment within those atoms' spheres is 1.0 to 1.1 μB, against 1.7 in the crystal. Of the three starts, one ended in that state. The start on 1 Cr at 3.2 Å and 1 Cr at 3.3 Å ended with them on 1 Cr at 3.2 Å and 1 Cr at 3.3 Å, 0.03 eV higher. The start on 1 Cr at 3.2 Å and 1 Cr at 6.1 Å ended with them on 1 Cr at 3.2 Å and 1 Cr at 6.1 Å, 0.09 eV higher. No start put a lone hole on a single anion. Other placements may be lower.", "A learned potential (PET-OMat) gave DFT its first guesses, and found no other low minimum by pushing the atoms around this vacancy. Two further starting structures for DFT, on one of the sites, had a new bond between two of the vacancy's anions. Those gave no clearly lower form. Also relaxed: Ca2, 0.10 eV higher (its largest move is Cr's 0.18 Å); Ca1 from a starting structure with bonded anions, 1.88 eV higher (its largest move is O's 1.01 Å and its shortest new contact is O–O at 1.46 Å).", "The remaining notes are on the crystal's structure and ground state.", "The crystal's structure is within 0.1 Å of space group P2_1/m.", "The crystal's relaxation began in space group P2_1/m with 20 atoms in the primitive cell, and didn't keep that symmetry.", "In rougher runs, whose k-points may differ, another magnetic order lies only 0.8 meV per Mn or Cr atom above the one that is given, and has a gap in r²SCAN+U that is about 0.4 eV wider."]}, "run_times": {"this_property": ["The learned potential PET-OMat, relaxations of a supercell with a vacancy (79 atoms, 2 defect positions): 63 s on 16 vCPUs (AMD EPYC).", "r²SCAN+U single point, 9 runs (spin-polarised): from 21 s (20 atoms, 192 k-points) to 6.7 min (79 atoms, 48 k-points) on 16 vCPUs, summing to 33 min.", "r²SCAN+U relaxation in a fixed cell, 15 runs (3×3×3 k-mesh, spin-polarised): from 4.0 min (80 atoms, 6 steps) to 26 min (79 atoms, 12 steps) on 16 vCPUs, summing to 2.8 h.", "Together these used 54 vCPU-hours.", "Its runs, timed or not, include those on the perfect crystal, but not any shared ones behind its element's energy."]}}